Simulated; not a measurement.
{"formula": "SrCa3Mg4Si8O24", "space_group": "P2", "property": "Bader charges", "method": {"name": "r²SCAN, with Bader's analysis of the density", "program": "our DFT code", "known_error": "In our tests on over 100 crystals, our DFT code's and VASP's mean charges of an element differed by 0.01 e in the median, and by about 0.3 e at most, in perchlorates, where our DFT code's match a calculation with all the electrons."}, "notes": ["A Bader charge is not an oxidation state: in a salt it's usually smaller, and in an alloy it also counts how the atoms share the space.", "Our own script averages the atoms' charges, and gives any maximum of the density on a bond between two like atoms of a non-metal or metalloid to those atoms.", "The remaining notes are on the crystal's structure and ground state.", "The gap in r²SCAN is typically 20 to 30% too narrow, by our tests."], "values": {"mean_charges_e": {"Sr": 1.64, "Ca": 1.64, "Mg": 1.77, "Si": 3.32, "O": -1.67}, "mean_basin_volumes_Å3": {"Sr": 15.3, "Ca": 11.7, "Mg": 4.6, "Si": 2.8, "O": 14.7}}, "structure": {"cell": {"a": 5.265, "b": 8.983, "c": 9.769, "beta": 105.57}, "sites": [["Sr", "1a", 0, -0.0009, 0], ["Ca", "1b", 0, 0.8931, 0.5], ["Ca", "1c", 0.5, 0.394, 0], ["Ca", "1d", 0.5, 0.4945, 0.5], ["Mg", "1a", 0, 0.6006, 0], ["Mg", "1b", 0, 0.2866, 0.5], ["Mg", "1c", 0.5, 0.7825, 0], ["Mg", "1d", 0.5, 0.1018, 0.5], ["Si", "2e", 0.1897, 0.2897, 0.2155], ["Si", "2e", 0.1937, 0.6002, 0.7127], ["Si", "2e", 0.3074, 0.7846, 0.2869], ["Si", "2e", 0.3125, 0.1022, 0.7829], ["O", "2e", 0.1046, 0.6758, 0.3514], ["O", "2e", 0.11, 0.2138, 0.8456], ["O", "2e", 0.2038, 0.4436, 0.1379], ["O", "2e", 0.208, 0.4444, 0.6378], ["O", "2e", 0.2248, 0.1072, 0.6128], ["O", "2e", 0.2258, 0.7731, 0.117], ["O", "2e", 0.2771, 0.6059, 0.8831], ["O", "2e", 0.2761, 0.2829, 0.3856], ["O", "2e", 0.2911, 0.942, 0.3597], ["O", "2e", 0.309, 0.945, 0.8569], ["O", "2e", 0.3942, 0.7102, 0.6477], ["O", "2e", 0.3925, 0.1804, 0.1523]], "relaxed_in": "r²SCAN", "starting_structure": "a calculated one from the Materials Project"}, "ground_state": {"method": "r²SCAN", "program": "our DFT code", "energy_above_hull_meV_per_atom": 2, "magnetic_order": "none"}, "run_times": {"this_property": ["Our DFT code, r²SCAN single point with Bader charges (40 atoms, 84 k-points): 30 s on 16 vCPUs (AMD EPYC)."]}}